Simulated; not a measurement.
{"formula": "Cu(NH3)2(C2N3)2", "space_group": "P2_1/c", "property": "a calculation that gave no result", "of": {"calculation": "magnetocrystalline anisotropy", "settings": {"functional": "r2SCAN", "self-consistent": false}}, "method": {"name": "magnetocrystalline anisotropy, for the crystal as relaxed in r²SCAN+rVV10", "program": "dft"}, "notes": ["The remaining notes are on the crystal's structure and ground state.", "Without a U, the gap in r²SCAN+rVV10 of a compound with moments on an open d shell can be several times too narrow.", "r²SCAN+rVV10 can choose the wrong magnetic order, or give one to a crystal that really has none."], "caution": "The crystal's structure or ground state is in some doubt; see the notes after the results.", "structure": {"cell": {"a": 6.709, "b": 9.668, "c": 6.736, "beta": 110.38}, "sites": [["Cu", "2a", 0, 0, 0], ["C", "4e", 0.1375, 0.2133, 0.4071], ["C", "4e", 0.2612, 0.505, 0.0179], ["N", "4e", 0.1141, 0.1667, 0.9052], ["N", "4e", 0.1482, 0.0826, 0.3792], ["N", "4e", 0.2788, 0.5922, 0.5501], ["N", "4e", 0.3565, 0.5941, 0.1282], ["H", "4e", 0.2956, 0.6905, 0.6088], ["H", "4e", 0.3075, 0.5959, 0.4107], ["H", "4e", 0.3938, 0.5317, 0.6522]], "relaxed_in": "r²SCAN+rVV10", "starting_structure": "a measured one from the Crystallography Open Database"}, "ground_state": {"method": "r²SCAN+rVV10", "program": "dft", "energy_above_hull_meV_per_atom": 222, "magnetic_order": "ferromagnetic", "kind_of_order_is_decided_in_this_method": false}, "notes_on_the_results": {"notes": ["The anisotropy is not settled, since second variation couldn't be solved, and self-consistent runs alone aren't made for an order of so low a symmetry. The finest k-mesh has 24 points, with a smearing of 0.05 eV.", "The remaining notes are on the crystal's structure and ground state.", "Its volume ends 10% smaller and its cell's c ends 7% shorter than in the measured structure from which it began. The calculation leaves out thermal and zero-point expansion.", "The magnetic order is undecided, since the lowest states are too close to rank with confidence.", "The gap depends on the order: in r²SCAN+rVV10 and on the same k-points, another state, with opposed spins and no net moment, has a gap that is 0.08 eV wider."]}, "run_times": {"this_calculation": ["r²SCAN single point with force-theorem magnetic anisotropy, stopped by an error (38 atoms, 24 k-points, spin-polarised): 43 s on 16 vCPUs (AMD EPYC).", "r²SCAN single point (38 atoms, 24 k-points, spin-polarised): 19 s on 16 vCPUs (AMD EPYC).", "pymatgen, Ewald sums of magnetic dipoles: 2 s on 4 vCPUs (Intel Xeon).", "Together these used 17 vCPU-minutes."]}}